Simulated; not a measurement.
{"formula": "Ca3Pt8In", "space_group": "R3m", "property": "Bader charges", "method": {"name": "r²SCAN, with Bader's analysis of the density", "program": "our DFT code", "known_error": "In our tests on over 100 crystals, our DFT code's and VASP's mean charges of an element differed by 0.01 e in the median, and by about 0.3 e at most, in perchlorates, where our DFT code's match a calculation with all the electrons."}, "notes": ["Sites are numbered by element in the order of the structure's list, and are given only where an element's atoms differ by 0.05 e or more.", "A Bader charge is not an oxidation state: in a salt it's usually smaller, and in an alloy it also counts how the atoms share the space.", "Our own script averages the atoms' charges, and gives any maximum of the density on a bond between two like atoms of a non-metal or metalloid to those atoms.", "Electrons between the atoms, as in an electride, count as an atom's unless the density has a maximum there.", "The values leave out spin–orbit coupling."], "values": {"mean_charges_e": {"Ca": 1.42, "Pt": -0.62, "In": 0.71}, "charges_of_unlike_sites_e": {"Pt1": -0.57, "Pt2": -0.67, "Pt3": -0.61, "Pt4": -0.64}, "mean_basin_volumes_Å3": {"Ca": 12.6, "Pt": 20.6, "In": 18.6}}, "structure": {"cell": {"a": 5.389, "c": 26.413}, "sites": [["Ca", "3a", 0, 0, 0], ["Ca", "3a", 0, 0, 0.1276], ["Ca", "3a", 0, 0, 0.5054], ["Pt", "3a", 0, 0, 0.3148], ["Pt", "3a", 0, 0, 0.8149], ["Pt", "9b", 0.1665, 0.8335, 0.8985], ["Pt", "9b", 0.1675, 0.8325, 0.3981], ["In", "3a", 0, 0, 0.6281]], "relaxed_in": "r²SCAN", "starting_structure": "a calculated one from the Alexandria database"}, "ground_state": {"method": "r²SCAN", "program": "our DFT code", "energy_above_hull_meV_per_atom": 12, "magnetic_order": "none"}, "run_times": {"this_property": ["Our DFT code, r²SCAN single point with Bader charges (12 atoms, 500 k-points): 60 s on 4 vCPUs (AMD EPYC)."]}}